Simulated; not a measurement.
{"formula": "TiMnNiGa", "space_group": "F-43m", "property": "relaxed structure and formation energy", "method": {"name": "r²SCAN", "program": "dft", "known_error": "On magnetic metals in our tests, it missed measured formation enthalpies by 0.08 eV per atom and volumes by 2% on average. Its competing phases and elements may have used any of our builds. Put on one zero, their energies agreed within 0.13 meV per atom in nine of ten, but about one magnetic run in fifty ended in another state."}, "notes": ["A learned potential took the relaxation's first steps, and DFT finished it. No distortion of lower symmetry was looked for, except any that an order of spins or orbitals brings, so the crystal may be unstable against one.", "The hull is built from a list of measured and predicted phases of these elements, in the same method. Most of those were relaxed by a learned potential and then loosely by DFT, which in a few left the potential's cell as it was.", "In our tests the cohesive energies of 22 transition metals missed by 0.4 eV per atom on average, and a compound carries its elements' errors in proportion.", "The states at the Fermi level are averaged over about 0.1 eV.", "Our list of phases has no other structure of this formula, so none was compared.", "r²SCAN can give a metal moments that are too large, or that the real one lacks, and can choose the wrong order."], "caution": "Some of these results are doubtful; see the notes after them.", "structure": {"cell": {"a": 5.968}, "sites": [["Ti", "4a", 0, 0, 0], ["Mn", "4c", 0.25, 0.25, 0.25], ["Ni", "4d", 0.75, 0.75, 0.75], ["Ga", "4b", 0.5, 0.5, 0.5]], "relaxed_in": "r²SCAN", "before_relaxation": {"source": "a calculated one from the Open Quantum Materials Database", "space_group": "F-43m", "cell": {"a": 5.865}, "sites": [["Ti", "4a", 0, 0, 0], ["Mn", "4c", 0.25, 0.25, 0.25], ["Ni", "4d", 0.75, 0.75, 0.75], ["Ga", "4b", 0.5, 0.5, 0.5]]}}, "values": {"formation_energy_eV_per_atom": -0.305, "energy_above_hull_meV_per_atom": 131, "cohesive_energy_eV_per_atom": 4.16, "band_gap_eV": 0.0, "states_at_fermi_level_per_eV_per_atom": 1.06, "unenhanced_sommerfeld_coefficient_mJ_per_K2_per_mol_of_atoms": 2.51, "density_g_per_cm3": 7.23, "volume_Å3_per_atom": 13.28, "magnetic_order": "antiferromagnetic", "kind_of_order_is_decided_in_this_method": true, "net_moment_μB_per_formula_unit": 0.0, "dimensions_of_bonding": 3, "is_polar": false, "nearest_neighbours_Å": {"Mn–Ga": 2.58, "Ti–Mn": 2.58, "Ti–Ni": 2.58}, "neighbours": {"Ti": "4 Ni at 2.58 Å, 4 Mn at 2.58 Å and 6 Ga at 2.98 Å", "Mn": "4 Ti at 2.58 Å, 4 Ga at 2.58 Å and 6 Ni at 2.98 Å", "Ni": "4 Ti at 2.58 Å, 4 Ga at 2.58 Å and 6 Mn at 2.98 Å", "Ga": "4 Mn at 2.58 Å, 4 Ni at 2.58 Å and 6 Ti at 2.98 Å"}, "lowest_mixture_of_other_formulas": [{"formula": "TiNiGa", "space_group": "P-62m", "share_of_atoms": 0.75, "formation_energy_eV_per_atom": -0.58, "structure_is_from": "the Materials Project"}, {"formula": "Mn", "share_of_atoms": 0.25}], "energy_above_that_mixture_meV_per_atom": 131}, "notes_on_the_results": {"notes": ["The formation energy is relative to ω-Ti (lower in r²SCAN than its usual form), antiferromagnetic δ-Mn (lower in r²SCAN than its usual form), ferromagnetic fcc Ni and α-Ga.", "In its magnetic order, a distortion strains the crystal by up to 1.7%, which is averaged out in the structure that is given."]}, "run_times": {"relaxation_and_ground_state": ["The learned potential PET-OMat, first guess at the structure, which DFT may not use (4 atoms): 9 s on 4 vCPUs (Intel Xeon).", "r²SCAN single point (4 atoms, 6×6×6 k-mesh, spin-polarised): 12 s on 4 vCPUs (AMD EPYC).", "r²SCAN relaxation (4 atoms, 9×9×9 k-mesh, spin-polarised, 6 steps): 16 s on 4 vCPUs (AMD EPYC).", "r²SCAN relaxation, 4 runs (spin-polarised): from 13 s (8 atoms, 392 k-points, 5 steps) to 21 s (8 atoms, 360 k-points, 8 steps) on 16 vCPUs (AMD EPYC), summing to 68 s.", "r²SCAN single point, 9 runs (spin-polarised): from 9 s (4 atoms, 9×9×9 k-mesh, light settings) to 64 s (8 atoms, 768 k-points) on 4 vCPUs, summing to 4.0 min.", "r²SCAN single point with band energies (8 atoms, 768 k-points, bands at 207 k-points, spin-polarised): 24 s on 16 vCPUs (AMD EPYC).", "Together these used 43 vCPU-minutes."]}}